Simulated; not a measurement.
{"formula": "AgCu2PS4", "space_group": "I-42m", "property": "lattice thermal conductivity", "of": {"temperature_K": 600}, "method": {"name": "the phonons' Boltzmann equation with three-phonon, four-phonon and isotope scattering, and wave-like tunnelling between branches, on forces from r²SCAN", "program": "The DFT code, phono3py 4.13 and FourPhonon 1.3, with our own scripts for the force constants", "known_error": "In our tests near 300 K, some in PBEsol, crystals that were too anharmonic for this method or had imaginary modes came out at 0.3 to 4 times the measured value."}, "notes": ["Ag and Cu are ordered here on sites with like surroundings, over which a real sample may mix them at random. The conductivity is the ordered model's. Scattering by disorder is left out, so the disordered alloy's may be several times lower, above all where it mixes unlike masses.", "Wavevectors q are in the reciprocal axes of the conventional cell.", "The remaining notes are on the crystal's structure and ground state.", "r²SCAN puts Cu's and Ag's filled d levels too high, so such a compound's gap is typically 0.6 to 1.1 eV too narrow, and can close."], "caution": "Some of these results are doubtful; see the notes after them.", "values": {"conductivity_W_per_m_K": null}, "structure": {"cell": {"a": 5.503, "c": 9.73}, "sites": [["Ag", "2a", 0, 0, 0], ["Cu", "4d", 0, 0.5, 0.25], ["P", "2b", 0, 0, 0.5], ["S", "8i", 0.2139, 0.2139, 0.3722]], "relaxed_in": "r²SCAN", "starting_structure": "a calculated one from the Alexandria database"}, "ground_state": {"method": "r²SCAN", "program": "dft", "energy_above_hull_meV_per_atom": 0, "magnetic_order": "none"}, "notes_on_the_results": {"notes": ["The conductivity isn't settled, since in displacements as large as thermal motion's at 600 K the cubic forces are 31.2% of the harmonic ones, and we trust force constants of the lattice at rest only up to 30%. The fitted force constants give no imaginary phonon.", "Its phonons' widths are on average 12.5% of their frequencies, where we trust this perturbation theory only up to 8%. The solution itself came to 0.63 W/(m K), as a mean over directions. That and the figures below may be far off, and count as no values. In our tests, crystals that were too anharmonic mostly came out at 0.4 to 0.9 times their measured conductivities, but CuI at 4 times. The force constants were fitted to the forces in 140 randomly displaced supercells, with Born charges found by perturbation theory with r²SCAN.", "By direction, the solution came to 0.67 W/(m K) in the plane of a and b, and 0.55 along c.", "The heat capacity is 2.18 MJ/(m³ K). In displacements as large as classical thermal motion's, the cubic forces are 31% of the harmonic ones. The strongest bonds set that figure, which says little of a loosely held atom. Over all the modes, most of which carry little heat, the phonons' widths are on average 12.5% of their frequencies. Four-phonon collisions make 38% of the scattering of those that carry the heat.", "Half of the heat is carried by phonons below 40 cm⁻¹, and nine tenths below 96, in a spectrum that reaches 512 and whose widest gap runs from 382 to 473. Half is carried by free paths of over 4.6 nm, in modes that hold 0.62% of the heat capacity. Half is carried by phonons that are faster than 1.9 km/s, and half by those that live longer than 2.3 ps. These medians follow whichever modes still carry the heat, so more scattering can raise them.", "By frequency, in steps of 25 cm⁻¹ from zero, the shares of the heat are 26, 35, 23, 8, 2, 0, 1, 1, 0 and 0%, with 5% above 250. By branch, counted from the lowest at each wavevector, the first 6 carry 19, 27, 15, 11, 12 and 3%, and the other 18 together 14%.", "These are the 8 modes with the largest shares of the heat on this mesh of 1,210 wavevectors, each with its number of equivalent wavevectors, its frequency, speed and lifetime, and their joint share: branch 2 at q = (1/11, 0, 0), ×4, 16 cm⁻¹, 2.8 km/s, 22 ps, 7.0%; branch 1 at q = (1/11, 0, 1/5), ×8, 17 cm⁻¹, 1.9 km/s, 18 ps, 5.2%; branch 3 at q = (1/11, 0, 0), ×4, 27 cm⁻¹, 4.6 km/s, 5.6 ps, 4.8%; branch 3 at q = (0, 0, 1/5), ×2, 31 cm⁻¹, 4.1 km/s, 9.9 ps, 4.5%; branch 2 at q = (1/11, 1/11, 1/5), ×8, 22 cm⁻¹, 2.0 km/s, 16 ps, 4.5%; branch 5 at q = (2/11, 1/11, 0), ×8, 62 cm⁻¹, 4.3 km/s, 2.3 ps, 2.6%; branch 2 at q = (2/11, 0, 0), ×4, 30 cm⁻¹, 2.3 km/s, 12 ps, 2.0%; branch 2 at q = (1/11, 1/11, 0), ×4, 21 cm⁻¹, 2.5 km/s, 7.3 ps, 1.6%. The modes nearest Γ also stand for the longer waves that the mesh misses, so their shares, and those of the lowest frequencies, depend on the mesh. The four-phonon rates are sampled at random, so the lifetime and share of a mode that is scattered mostly that way can be far off.", "It would be 48% higher without four-phonon scattering, the same with one isotope of each element, and 1% lower by relaxation times, which treat every collision as resisting the flow. Tunnelling between modes gives 40% of it, or 0.26 W/(m K), which is left out of the shares of the heat above. Our own correction for the longest sound waves, which phono3py's mesh samples poorly, gives 8% of the conductivity. In grains of 100 nm, whose walls scatter every phonon, it is 0.59 W/(m K), or 94% as much. Of the heat in those grains, tunnelling aside, half is carried below 45 cm⁻¹ and nine tenths below 100, and the lowest three branches carry 55%. With the bulk crystal's tunnelling, the conductivity within such a grain is 0.62 W/(m K) along a, 0.62 along b and 0.51 along c. Tunnelling isn't calculated again for the mean values without four-phonon scattering, with one isotope of each element and in grains, but is held at 0.26 W/(m K).", "By the fitted force constants, the lowest optical mode at Γ is 36 cm⁻¹, moving the atoms mostly perpendicular to c, with 49% of its kinetic energy on Ag, 34% on Cu and 17% on S; and the lowest mode of the waves that double the cell, at q = (1/2, 0, 1/2), is 43 cm⁻¹, with 41% of its kinetic energy on Ag, 34% on Cu and 21% on S. Under 40 cm⁻¹ the fit can be off by tens of cm⁻¹, and can hide a weak instability.", "At 600 K its phonons are strongly damped. Heat then also shifts their frequencies, which is left out, and can change the value by a third or more.", "A separate calculation of its harmonic spectrum, by frozen waves, found no imaginary mode at its own wavevectors."]}, "run_times": {"this_property": ["Drawing of randomly displaced supercells: 2 s on 4 vCPUs (AMD EPYC).", "r²SCAN single point, 44 runs: from 8 s to 38 s (both of those: 40 atoms, 12 k-points) on 16 vCPUs, summing to 9.6 min.", "r²SCAN single point, 100 runs: from 13 s (24 atoms, 12 k-points) to 33 s (40 atoms, 9 k-points) on 4 vCPUs (AMD EPYC), summing to 38 min.", "r²SCAN DFPT permittivity and Born charges with their ground state (8 atoms, 5×5×5 k-mesh, further k-points of its own for the field's response): 19 s on 16 vCPUs (AMD EPYC).", "phono3py and FourPhonon, phonon Boltzmann transport with three-phonon scattering and randomly sampled four-phonon processes, after a fit of force constants to given forces (8 atoms, 1,210 three-phonon q-points): 2.7 min on 16 vCPUs (AMD EPYC).", "Together these used 5.9 vCPU-hours."]}}